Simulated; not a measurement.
{"formula": "V3Al", "space_group": "Pm-3n", "property": "orbital make-up of the electronic states", "method": {"name": "r²SCAN, with Löwdin's projections of the states", "program": "our DFT code", "known_error": "In our tests on 61 crystals, our DFT code and VASP agreed within 0.05 eV on a centre and 1 point on a share nine times in ten, but another choice of orbitals often changes a share by 10 to 60% of itself, and typically moves a centre by 0.1 eV, or by 0.3 for an early metal's d and 0.7 for a metal's p."}, "notes": ["Our DFT code projects the states on free atoms' orbitals, made orthogonal by Löwdin's method, and our own script averages over energy, so counts and shares are approximate.", "A shell's centre is the mean energy of the middle 80% of its filled states, over all its element's atoms, and its marks are the means around their 10% and 90% points. Its count includes its share of the bonds, so a formally empty shell has one too.", "Energies are from the Fermi level, and states are counted down to −17 eV. A shell may have gaps between its marks, so its centre is a mean and needn't be a level. Weight in a distant band can pull a mark far out, and the centre too.", "Densities of states are of both spins, and are converged to about 5%, except beside narrow peaks and in dips. Those at the Fermi level are averaged over about 0.1 eV, so beside a steep edge they take in its tail.", "The rest of the states lies in shells that aren't named, such as most elements' outer s, or in no orbital, as between the atoms. Most metals' empty p shells aren't projected on, so their neighbours' counts and shares take in part of that weight.", "The remaining notes are on the crystal's structure and ground state.", "A real form can lie above another if it is made at high pressure or temperature. DFT can also misrank two forms, as r²SCAN puts rutile above anatase, and hcp Co above bcc.", "r²SCAN can give a metal moments that are too large, or that the real one lacks, and can choose the wrong order."], "caution": "The crystal's structure or ground state is in some doubt; see the notes after the results.", "values": {"filled_shells": {"V 3d": {"electrons_per_atom": 4.0, "centre_eV": -1.46, "lower_mark_eV": -3.2, "upper_mark_eV": -0.3}, "Al 3p": {"electrons_per_atom": 2.6, "centre_eV": -2.64, "lower_mark_eV": -4.6, "upper_mark_eV": -0.9}}, "states_at_the_fermi_level_per_eV_per_atom": 0.9, "mean_states_per_eV_per_atom_in_ranges_from_the_fermi_level": {"−1.5 to 0 eV": 1.25, "−0.3 to 0 eV": 1.05, "0 to 0.3 eV": 0.77, "0 to 1.5 eV": 0.78}, "shares_at_the_fermi_level_percent": {"V 3d": 84, "Al 3p": 7, "the rest": 9}, "states_at_the_fermi_level_per_eV_per_atom_of_its_element": {"V 3d": 1.01, "Al 3p": 0.26}}, "structure": {"cell": {"a": 4.843}, "sites": [["V", "6c", 0.25, 0, 0.5], ["Al", "2a", 0, 0, 0]], "relaxed_in": "r²SCAN", "starting_structure": "a calculated one from the Materials Project"}, "ground_state": {"method": "r²SCAN", "program": "our DFT code", "energy_above_hull_meV_per_atom": 96, "magnetic_order": "antiferromagnetic"}, "notes_on_the_results": {"notes": ["Within 1.5 eV of the Fermi level the density of states, per eV and atom and averaged over about 0.1 eV, is highest (1.80) at −1.40 eV. It stays above half of that from −2.12 to −0.88 eV. Within 1.5 eV of the Fermi level it is lowest (0.64) at the upper end of that range.", "The remaining notes are on the crystal's structure and ground state.", "The crystal lies 96 meV per atom above another structure of this formula, one from our own calculations in space group Fm-3m.", "In its magnetic order, a distortion strains the crystal by up to 0.9% and shifts atoms by up to 0.06 Å, which is averaged out in the structure that is given."]}, "run_times": {"this_property": ["Our DFT code, r²SCAN single point with density of states (8 atoms, 8×8×8 k-mesh, 14×14×14 k-mesh for the density of states, spin-polarised): 30 s on 16 vCPUs (AMD EPYC)."]}}